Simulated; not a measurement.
{"formula": "Na3PbIn3O8", "space_group": "R-3m", "property": "electric field gradients and quadrupole couplings", "method": {"name": "r²SCAN", "program": "dft", "known_error": "In our tests on 74 crystals, 83 quadrupole couplings of various elements lay typically 10% from the measured ones, and within 25% four times in five, though small ones can be far off."}, "notes": ["The gradients are for atoms at rest. Vzz is the tensor's principal value of largest size. A coupling is the size of eQVzz/h, for the isotope's tabulated quadrupole moment Q (Stone, IAEA, INDC(NDS)-0833, 2021). A site's number counts its element's sites in the structure's order.", "Spin–orbit coupling is left out, which can move the gradients at and beside Pb and In. In our tests it moved some heavy elements' by next to nothing, and Bi's in Bi₂Se₃ by over half.", "We haven't compared a gradient at Pb with measurement, so the known error doesn't cover it.", "The remaining notes are on the crystal's structure and ground state.", "The gap of an oxide of Zn, Cd, In or tetravalent Sn in r²SCAN is often half the real one."], "caution": "Some of these results are doubtful; see the notes after them.", "structure": {"cell": {"a": 6.518, "c": 16.522}, "sites": [["Na", "9d", 0.5, 0, 0.5], ["Pb", "3a", 0, 0, 0], ["In", "9e", 0.5, 0, 0], ["O", "6c", 0, 0, 0.2637], ["O", "18h", 0.1643, 0.8357, 0.0692]], "relaxed_in": "r²SCAN", "starting_structure": "a calculated one from the Alexandria database"}, "values": {"sites": {"Na": {"Vzz_1e21_V_per_m2": 0.37, "asymmetry": 0.75, "isotope": "23Na", "quadrupole_coupling_size_MHz": 0.939, "highest_NQR_line_MHz": 0.512}, "Pb": {"Vzz_1e21_V_per_m2": 13.0, "asymmetry": 0.0}, "In": {"Vzz_1e21_V_per_m2": 5.83, "asymmetry": 0.02, "Vzz_axis": "at 68° to its shortest bond (to O)", "isotope": "115In", "quadrupole_coupling_size_MHz": 109, "highest_NQR_line_MHz": 18.1}, "O1": {"Vzz_1e21_V_per_m2": -2.29, "asymmetry": 0.0, "isotope": "17O", "quadrupole_coupling_size_MHz": 1.42, "highest_NQR_line_MHz": 0.426}, "O2": {"Vzz_1e21_V_per_m2": 3.7, "asymmetry": 0.88, "isotope": "17O", "quadrupole_coupling_size_MHz": 2.29, "highest_NQR_line_MHz": 0.618}}}, "ground_state": {"method": "r²SCAN", "program": "dft", "energy_above_hull_meV_per_atom": 36, "magnetic_order": "none"}, "notes_on_the_results": {"notes": ["Among the atoms of In, Vzz lies along 3 different directions.", "By Löwdin's projections, In's p orbital along the axis of Vzz holds 0.40 electrons, and the two across it 0.41 each on average. These counts move charge from anions to cations, so they compare only between sites with like neighbours, and to about 0.03 electron. In our tests an imbalance of under 0.2 electron followed the gradient poorly.", "Where the asymmetry is near 1, Vzz's sign and axis say little."]}, "run_times": {"this_property": ["r²SCAN single point with electric field gradients (15 atoms, 6×6×6 k-mesh): 20 s on 4 vCPUs (Intel Xeon).", "r²SCAN single point (15 atoms, 6×6×6 k-mesh): 34 s on 4 vCPUs (Intel Xeon).", "Together these used 3.6 vCPU-minutes."]}}